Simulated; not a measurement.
{"formula": "CrAu3", "space_group": "I4/mmm", "property": "magnetocrystalline anisotropy and orbital moments", "method": {"name": "r²SCAN with spin–orbit coupling, in the projected form, by second variation, summed by tetrahedra", "program": "dft", "known_error": "On 20 ferromagnetic metals in our tests, given their measured structures and orders, it had the measured easy direction for 16 and the anisotropy constant within a factor of two for 10, but another order can reverse its sign. r²SCAN has no unique form for spins that can tilt. On 60 random magnets with small cells, in the DFT code but with smearing, older PAW data and coarser k-meshes, the spin–orbit part in its multicollinear form, which we trust less, differed from the projected form's by a median of 21%, and had the other sign for 6. In the projected form, second variation came within 10% of self-consistent runs for 56 of the 58 of those that had both."}, "notes": ["With so heavy an element, second variation can be a third off a self-consistent result.", "The anisotropy is for 0 K, and includes the dipolar energy. We haven't tested the orbital moments against measurements.", "An element's sites are numbered as they come in the structure.", "The remaining notes are on the crystal's structure and ground state.", "r²SCAN puts the magnetic metals Cr, Fe and Co too low in energy beside many of their compounds, so one that has been made can seem unstable, most of all where that element is among its competing phases.", "r²SCAN can give a metal moments that are too large, or that the real one lacks, and can choose the wrong order."], "structure": {"cell": {"a": 4.119, "c": 16.017}, "sites": [["Cr", "4e", 0, 0, 0.1268], ["Au", "4c", 0, 0.5, 0], ["Au", "4d", 0, 0.5, 0.25], ["Au", "4e", 0, 0, 0.3759]], "relaxed_in": "r²SCAN", "starting_structure": "a calculated one from the Alexandria database"}, "values": {"anisotropy_constant_MJ_per_m3": 1.11, "anisotropy_energy_meV_per_magnetic_atom": 0.47, "easy_axis": "c", "direction_is_clear_of_the_k_point_error": true, "orbital_moments_μB": {"spins along c": {"Cr": -0.027, "Au1": 0.021, "Au3": 0.017}, "spins along a": {"Cr": -0.029, "Au1": 0.019, "Au3": 0.026}}}, "ground_state": {"method": "r²SCAN", "program": "dft", "energy_above_hull_meV_per_atom": 5, "magnetic_order": "antiferromagnetic"}, "notes_on_the_results": {"notes": ["In the calculated order, spins are parallel out to 4.12 Å, and opposed in all of the Cr–Cr pairs at 4.90 Å and in none at 5.79 Å. The real crystal's pattern can be another.", "Spin–orbit coupling is added to the collinear state by second variation. In r²SCAN the spin moments within atomic spheres are Cr ±3.83, Au1 ±0.10, Au3 ±0.10 μB.", "The easy axis is c. Spins at right angles to it, along a, cost 0.47 meV per magnetic atom more, so K = 1.11 MJ/m³, to within about 0.06 from the k-points and how they are summed.", "In meV per magnetic atom, the energy along a less that along c is made of +0.56 from spin–orbit coupling in second variation with smearing, +0.00 from removing the smearing and −0.09 from the dipolar fields between the atoms (without a sample's shape). Half the change in each element's spin–orbit energy is Cr −0.06, Au +0.56. That splits what two elements cause together equally between them, and would add up to the first part if second order were exact.", "Orbital moments are means over a site's atoms, projected on orthogonalised (Löwdin) atomic orbitals, in second variation, and positive where parallel to the atom's spin.", "The dipolar part is summed over the spin density of the run without spin–orbit coupling. It leaves out each atom's field on itself, taking an atom to be all the points that lie nearest to it.", "In its projected form, r²SCAN sees the spin density only along the direction that is being tested, so a tilt of the spins away from that direction has no exchange field.", "The finest k-mesh has 6,561 points. The directions' energies are summed on it by tetrahedra, which have no smearing but converge more slowly with the k-mesh. The density, the spin and orbital moments and the elements' shares have a Gaussian smearing of 0.1 eV. The PAW data and the cutoff, of 528 eV, are the defaults of the DFT code."]}, "run_times": {"this_property": ["r²SCAN single point (16 atoms, 243 k-points, spin-polarised): 22 s on 8 vCPUs (Intel Xeon).", "NumPy and SciPy, dipolar sum over the spin density: 8 s on 8 vCPUs (Intel Xeon).", "r²SCAN single point with force-theorem magnetic anisotropy, continued from the converged state, 2 runs (16 atoms, 243 k-points, spin-polarised): 6.6 min (1,944-point k-mesh for the non-self-consistent bands) and 12 min (6,561-point k-mesh for the non-self-consistent bands) on 8 vCPUs (Intel Xeon).", "Together these used 2.6 vCPU-hours."]}}